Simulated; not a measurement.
{"material": "amorphous Ga₀.₆Pr₀.₄O₀.₉₁N₀.₃₉ on GaN", "family": "amorphous insulators on GaN and silicon carbide", "design": {"channel": "GaN", "host": "Ga", "guest": "Pr", "share": 0.4, "nitrogen": 0.3}, "what": "one periodic stack of amorphous Ga₀.₆Pr₀.₄O₀.₉₁N₀.₃₉ and GaN(0001), with two interfaces", "formula": "Ga150Pr20H18N142O51", "method": "Quenched from the melt with the learned potential PET-MAD, and partly relaxed in r²SCAN (our DFT code) with the channel's inner planes held. The barriers use this stack's line-up, HSE06 edges for the channel, and dielectric-dependent PBE0 edges for the vibrating glass. The channel is two mirrored halves, whose backs are capped with hydrogen and face each other across a gap.", "check_against_measurements": {"summary": "Barriers for holes were compared with 18 photoemission values from three groups, mostly of simple oxides on GaN. A change of insulator within one group's values was 0.63 eV off, against 1.03 eV for predicting no change, but among the metal oxides alone it was hardly better than predicting no change. Barriers for electrons failed the same check (1.6 eV off, no better than no change), and oxynitrides, the interface's own dipole and the other properties are unchecked.", "properties": {"barrier for holes": {"bar": "missed, with an error in a change of 0.63 eV, where 0.5 was allowed and predicting no change gives 1.03", "least_change_taken_as_resolved": "0.65 eV"}}, "failed": {"barrier for electrons": "an error in a change of 1.63 eV, against a bar of 0.50 and 1.60 for predicting no change"}}, "known_limit": "Against 12 measured cases on GaN and SiC, ten of this method's conduction edges were within about 0.8 eV, as often high as low. MgO's was about 3 eV too low, and that of an oxide of Al and Ti 1.5 eV too high. So a change in the barrier for electrons between insulators was no better than predicting none. Where our DFT code holds a lanthanide's 4f shell in the core, it uses pslibrary's PAW files with an added f projector. That projector was set by agreement with VASP, so a repeat in VASP isn't wholly independent.", "caveats": ["The learned potential treated Pr as La. DFT has Pr with its 4f shell in the core, so the edges leave out any 4f levels.", "By our own rule, a cell is partly crystallised if its cations' strongest Bragg peak is over half a perfect crystal's. Glassy ones have 0.15 to 0.4 of it, and some lie between.", "The hybrid's gaps of these glasses can miss those of real films by about 2 eV either way. Silica's is 9.9 eV against a measured 8.9 (Afanas'ev and Stesmans, 2000), and MgO's barriers on GaN are 2.3 eV for holes and 0.1 for electrons, against a measured 1.2 and 2.8 (Supardan and colleagues, 2019)."], "against_photoemission": "This very pair wasn't compared. In the check's Ga₂O₃ on GaN, the insulator's conduction edge over the channel's valence edge is 0.38 eV below one group's measured value, and the barrier for holes is within 0.1 eV of one group's measured value. Nitrogen moves the valence edge, and this design may miss by another amount.", "quench_ps": 13.8, "partly_crystallised": false, "strongest_bragg_peak_of_the_cations": 0.2, "barriers_ev": {"electrons": 0.107, "holes": 0.538}, "r2scan_gap_at_one_k_point_ev": 1.324, "largest_force_left_ev_angstrom": 0.086, "structure_from_learned_potential": {"lattice_angstrom": [[9.567, 5.524, 0.0], [-9.567, 5.524, 0.0], [0.0, 0.0, 48.058]], "sites_fractional": [["Ga", 0.9975, 0.4982, 0.5845], ["Ga", 0.1645, 0.8327, 0.5765], ["Ga", 0.0038, 0.0049, 0.5851], ["Ga", 0.163, 0.3351, 0.5857], ["Ga", 0.3319, 0.6734, 0.5833], ["Ga", 0.3353, 0.168, 0.5862], ["Ga", 0.4936, 0.5043, 0.5841], ["Ga", 0.6632, 0.8366, 0.5812], ["Ga", 0.4999, 0.0006, 0.5858], ["Ga", 0.6686, 0.3374, 0.5763], ["Ga", 0.8248, 0.6649, 0.584], ["Ga", 0.8334, 0.1721, 0.5877], ["N", 0.1609, 0.6651, 0.5693], ["N", 0.3334, 0.0017, 0.5711], ["N", 0.1705, 0.1703, 0.5717], ["N", 0.3281, 0.5016, 0.5702], ["N", 0.4977, 0.839, 0.5691], ["N", 0.4991, 0.3369, 0.5714], ["N", 0.6612, 0.6668, 0.5699], ["N", 0.8364, 0.0059, 0.571], ["N", 0.6663, 0.168, 0.5712], ["N", 0.8334, 0.5046, 0.5691], ["N", 0.9965, 0.8338, 0.5707], ["N", 0.9971, 0.3318, 0.5706], ["Ga", 0.1661, 0.6645, 0.5288], ["Ga", 0.3357, 0.0022, 0.5296], ["Ga", 0.167, 0.1677, 0.5307], ["Ga", 0.3319, 0.4996, 0.53], ["Ga", 0.4993, 0.8338, 0.5293], ["Ga", 0.498, 0.334, 0.5295], ["Ga", 0.6655, 0.6663, 0.5296], ["Ga", 0.8345, 0.0019, 0.5304], ["Ga", 0.6676, 0.1646, 0.5297], ["Ga", 0.8356, 0.5023, 0.5287], ["Ga", 0.9979, 0.8338, 0.5293], ["Ga", 0.9996, 0.3322, 0.5304], ["N", 0.0, 0.5, 0.5165], ["N", 0.1667, 0.8333, 0.5165], ["N", 0.0, 0.0, 0.5165], ["N", 0.1667, 0.3333, 0.5165], ["N", 0.3333, 0.6667, 0.5165], ["N", 0.3333, 0.1667, 0.5165], ["N", 0.5, 0.5, 0.5165], ["N", 0.6667, 0.8333, 0.5165], ["N", 0.5, 0.0, 0.5165], ["N", 0.6667, 0.3333, 0.5165], ["N", 0.8333, 0.6667, 0.5165], ["N", 0.8333, 0.1667, 0.5165], ["Ga", 0.0, 0.5, 0.4757], ["Ga", 0.1667, 0.8333, 0.4757], ["Ga", 0.0, 0.0, 0.4757], ["Ga", 0.1667, 0.3333, 0.4757], ["Ga", 0.3333, 0.6667, 0.4757], ["Ga", 0.3333, 0.1667, 0.4757], ["Ga", 0.5, 0.5, 0.4757], ["Ga", 0.6667, 0.8333, 0.4757], ["Ga", 0.5, 0.0, 0.4757], ["Ga", 0.6667, 0.3333, 0.4757], ["Ga", 0.8333, 0.6667, 0.4757], ["Ga", 0.8333, 0.1667, 0.4757], ["N", 0.1667, 0.6667, 0.4624], ["N", 0.3333, 1.0, 0.4624], ["N", 0.1667, 0.1667, 0.4624], ["N", 0.3333, 0.5, 0.4624], ["N", 0.5, 0.8333, 0.4624], ["N", 0.5, 0.3333, 0.4624], ["N", 0.6667, 0.6667, 0.4624], ["N", 0.8333, 1.0, 0.4624], ["N", 0.6667, 0.1667, 0.4624], ["N", 0.8333, 0.5, 0.4624], ["N", 0.0, 0.8333, 0.4624], ["N", 1.0, 0.3333, 0.4624], ["Ga", 0.1667, 0.6667, 0.4217], ["Ga", 0.3333, 1.0, 0.4217], ["Ga", 0.1667, 0.1667, 0.4217], ["Ga", 0.3333, 0.5, 0.4217], ["Ga", 0.5, 0.8333, 0.4217], ["Ga", 0.5, 0.3333, 0.4217], ["Ga", 0.6667, 0.6667, 0.4217], ["Ga", 0.8333, 1.0, 0.4217], ["Ga", 0.6667, 0.1667, 0.4217], ["Ga", 0.8333, 0.5, 0.4217], ["Ga", 0.0, 0.8333, 0.4217], ["Ga", 1.0, 0.3333, 0.4217], ["N", 0.0, 0.5, 0.4084], ["N", 0.1667, 0.8333, 0.4084], ["N", 0.0, 0.0, 0.4084], ["N", 0.1667, 0.3333, 0.4084], ["N", 0.3333, 0.6667, 0.4084], ["N", 0.3333, 0.1667, 0.4084], ["N", 0.5, 0.5, 0.4084], ["N", 0.6667, 0.8333, 0.4084], ["N", 0.5, 0.0, 0.4084], ["N", 0.6667, 0.3333, 0.4084], ["N", 0.8333, 0.6667, 0.4084], ["N", 0.8333, 0.1667, 0.4084], ["Ga", 0.0, 0.5, 0.3677], ["Ga", 0.1667, 0.8333, 0.3677], ["Ga", 0.0, 0.0, 0.3677], ["Ga", 0.1667, 0.3333, 0.3677], ["Ga", 0.3333, 0.6667, 0.3677], ["Ga", 0.3333, 0.1667, 0.3677], ["Ga", 0.5, 0.5, 0.3677], ["Ga", 0.6667, 0.8333, 0.3677], ["Ga", 0.5, 0.0, 0.3677], ["Ga", 0.6667, 0.3333, 0.3677], ["Ga", 0.8333, 0.6667, 0.3677], ["Ga", 0.8333, 0.1667, 0.3677], ["N", 0.1667, 0.6667, 0.3543], ["N", 0.3333, 1.0, 0.3543], ["N", 0.1667, 0.1667, 0.3543], ["N", 0.3333, 0.5, 0.3543], ["N", 0.5, 0.8333, 0.3543], ["N", 0.5, 0.3333, 0.3543], ["N", 0.6667, 0.6667, 0.3543], ["N", 0.8333, 1.0, 0.3543], ["N", 0.6667, 0.1667, 0.3543], ["N", 0.8333, 0.5, 0.3543], ["N", 0.0, 0.8333, 0.3543], ["N", 1.0, 0.3333, 0.3543], ["H", 0.3333, 1.0, 0.3331], ["H", 0.1667, 0.1667, 0.3331], ["H", 0.3333, 0.5, 0.3331], ["H", 0.5, 0.8333, 0.3331], ["H", 0.6667, 0.6667, 0.3331], ["H", 0.6667, 0.1667, 0.3331], ["H", 0.8333, 0.5, 0.3331], ["H", 0.0, 0.8333, 0.3331], ["H", 1.0, 0.3333, 0.3331], ["Ga", 0.9946, 0.4893, 0.9971], ["Ga", 0.1655, 0.8259, 0.0009], ["Ga", 0.0064, 0.9962, 0.002], ["Ga", 0.1681, 0.3297, 0.997], ["Ga", 0.3335, 0.6628, 0.0016], ["Ga", 0.3339, 0.1612, 0.0006], ["Ga", 0.4969, 0.4947, 0.9977], ["Ga", 0.6631, 0.8254, 0.9999], ["Ga", 0.499, 0.9974, 0.0028], ["Ga", 0.6663, 0.3302, 0.9992], ["Ga", 0.8315, 0.6632, 0.0027], ["Ga", 0.833, 0.1578, 0.9996], ["N", 0.1627, 0.6573, 0.013], ["N", 0.3304, 0.9936, 0.0141], ["N", 0.1691, 0.1658, 0.0135], ["N", 0.3317, 0.4945, 0.0128], ["N", 0.4997, 0.8301, 0.0142], ["N", 0.4993, 0.3295, 0.0128], ["N", 0.6625, 0.6611, 0.014], ["N", 0.834, 0.9917, 0.0133], ["N", 0.6692, 0.1652, 0.0132], ["N", 0.8341, 0.4953, 0.0132], ["N", 0.0015, 0.8285, 0.0143], ["N", 0.9993, 0.3266, 0.0123], ["Ga", 0.1655, 0.6646, 0.0537], ["Ga", 0.3326, 0.9994, 0.0545], ["Ga", 0.1674, 0.1678, 0.0539], ["Ga", 0.3332, 0.4983, 0.0534], ["Ga", 0.5003, 0.8326, 0.0545], ["Ga", 0.5004, 0.3337, 0.0535], ["Ga", 0.6653, 0.6658, 0.0541], ["Ga", 0.8331, 0.999, 0.054], ["Ga", 0.6681, 0.1677, 0.054], ["Ga", 0.8341, 0.4987, 0.0537], ["Ga", 0.0004, 0.8328, 0.0547], ["Ga", 0.0006, 0.333, 0.053], ["N", 0.0, 0.5, 0.0674], ["N", 0.1667, 0.8333, 0.0674], ["N", 0.0, 0.0, 0.0674], ["N", 0.1667, 0.3333, 0.0674], ["N", 0.3333, 0.6667, 0.0674], ["N", 0.3333, 0.1667, 0.0674], ["N", 0.5, 0.5, 0.0674], ["N", 0.6667, 0.8333, 0.0674], ["N", 0.5, 0.0, 0.0674], ["N", 0.6667, 0.3333, 0.0674], ["N", 0.8333, 0.6667, 0.0674], ["N", 0.8333, 0.1667, 0.0674], ["Ga", 0.0, 0.5, 0.1081], ["Ga", 0.1667, 0.8333, 0.1081], ["Ga", 0.0, 0.0, 0.1081], ["Ga", 0.1667, 0.3333, 0.1081], ["Ga", 0.3333, 0.6667, 0.1081], ["Ga", 0.3333, 0.1667, 0.1081], ["Ga", 0.5, 0.5, 0.1081], ["Ga", 0.6667, 0.8333, 0.1081], ["Ga", 0.5, 0.0, 0.1081], ["Ga", 0.6667, 0.3333, 0.1081], ["Ga", 0.8333, 0.6667, 0.1081], ["Ga", 0.8333, 0.1667, 0.1081], ["N", 0.1667, 0.6667, 0.1214], ["N", 0.3333, 1.0, 0.1214], ["N", 0.1667, 0.1667, 0.1214], ["N", 0.3333, 0.5, 0.1214], ["N", 0.5, 0.8333, 0.1214], ["N", 0.5, 0.3333, 0.1214], ["N", 0.6667, 0.6667, 0.1214], ["N", 0.8333, 1.0, 0.1214], ["N", 0.6667, 0.1667, 0.1214], ["N", 0.8333, 0.5, 0.1214], ["N", 0.0, 0.8333, 0.1214], ["N", 1.0, 0.3333, 0.1214], ["Ga", 0.1667, 0.6667, 0.1621], ["Ga", 0.3333, 1.0, 0.1621], ["Ga", 0.1667, 0.1667, 0.1621], ["Ga", 0.3333, 0.5, 0.1621], ["Ga", 0.5, 0.8333, 0.1621], ["Ga", 0.5, 0.3333, 0.1621], ["Ga", 0.6667, 0.6667, 0.1621], ["Ga", 0.8333, 1.0, 0.1621], ["Ga", 0.6667, 0.1667, 0.1621], ["Ga", 0.8333, 0.5, 0.1621], ["Ga", 0.0, 0.8333, 0.1621], ["Ga", 1.0, 0.3333, 0.1621], ["N", 0.0, 0.5, 0.1754], ["N", 0.1667, 0.8333, 0.1754], ["N", 0.0, 0.0, 0.1754], ["N", 0.1667, 0.3333, 0.1754], ["N", 0.3333, 0.6667, 0.1754], ["N", 0.3333, 0.1667, 0.1754], ["N", 0.5, 0.5, 0.1754], ["N", 0.6667, 0.8333, 0.1754], ["N", 0.5, 0.0, 0.1754], ["N", 0.6667, 0.3333, 0.1754], ["N", 0.8333, 0.6667, 0.1754], ["N", 0.8333, 0.1667, 0.1754], ["Ga", 0.0, 0.5, 0.2162], ["Ga", 0.1667, 0.8333, 0.2162], ["Ga", 0.0, 0.0, 0.2162], ["Ga", 0.1667, 0.3333, 0.2162], ["Ga", 0.3333, 0.6667, 0.2162], ["Ga", 0.3333, 0.1667, 0.2162], ["Ga", 0.5, 0.5, 0.2162], ["Ga", 0.6667, 0.8333, 0.2162], ["Ga", 0.5, 0.0, 0.2162], ["Ga", 0.6667, 0.3333, 0.2162], ["Ga", 0.8333, 0.6667, 0.2162], ["Ga", 0.8333, 0.1667, 0.2162], ["N", 0.1667, 0.6667, 0.2295], ["N", 0.3333, 1.0, 0.2295], ["N", 0.1667, 0.1667, 0.2295], ["N", 0.3333, 0.5, 0.2295], ["N", 0.5, 0.8333, 0.2295], ["N", 0.5, 0.3333, 0.2295], ["N", 0.6667, 0.6667, 0.2295], ["N", 0.8333, 1.0, 0.2295], ["N", 0.6667, 0.1667, 0.2295], ["N", 0.8333, 0.5, 0.2295], ["N", 0.0, 0.8333, 0.2295], ["N", 1.0, 0.3333, 0.2295], ["H", 0.3333, 1.0, 0.2507], ["H", 0.1667, 0.1667, 0.2507], ["H", 0.3333, 0.5, 0.2507], ["H", 0.5, 0.8333, 0.2507], ["H", 0.6667, 0.6667, 0.2507], ["H", 0.6667, 0.1667, 0.2507], ["H", 0.8333, 0.5, 0.2507], ["H", 0.0, 0.8333, 0.2507], ["H", 1.0, 0.3333, 0.2507], ["N", 0.1602, 0.3433, 0.626], ["O", 0.6792, 0.4935, 0.734], ["Pr", 0.7885, 0.5608, 0.8658], ["N", 0.2792, 0.9056, 0.7432], ["O", 0.6701, 0.3502, 0.9609], ["O", 0.3543, 0.5727, 0.6733], ["Ga", 0.9079, 0.5716, 0.6409], ["O", 0.8242, 0.029, 0.8604], ["O", 0.8654, 0.574, 0.8183], ["O", 0.0168, 0.9841, 0.9622], ["Ga", 0.1314, 0.4265, 0.7558], ["N", 0.0027, 0.4778, 0.9562], ["Ga", 0.141, 0.6956, 0.8767], ["O", 0.8235, 0.667, 0.9644], ["O", 0.9847, 0.9012, 0.8141], ["Ga", 0.3431, 0.0518, 0.769], ["Ga", 0.8307, 0.9998, 0.6328], ["O", 0.6623, 0.854, 0.6189], ["Ga", 0.1909, 0.1718, 0.9443], ["Ga", 0.1447, 0.7214, 0.7511], ["Ga", 0.4955, 0.509, 0.8441], ["Pr", 0.2225, 0.2024, 0.653], ["O", 0.4326, 0.978, 0.6831], ["O", 0.9575, 0.0992, 0.6954], ["Pr", 0.7407, 0.8591, 0.8156], ["N", 0.0236, 0.3863, 0.6808], ["O", 0.2556, 0.4442, 0.7277], ["N", 0.9441, 0.2998, 0.7446], ["Pr", 0.1951, 0.8781, 0.6952], ["Ga", 0.0536, 0.0487, 0.7236], ["O", 0.9512, 0.2586, 0.9061], ["Pr", 0.3536, 0.996, 0.9306], ["N", 0.7232, 0.2051, 0.6992], ["N", 0.4852, 0.3912, 0.813], ["O", 0.7633, 0.4645, 0.6674], ["N", 0.4295, 0.0537, 0.8043], ["Ga", 0.8508, 0.9655, 0.9501], ["O", 0.3556, 0.1707, 0.6242], ["Ga", 0.9919, 0.7423, 0.8028], ["Ga", 0.1705, 0.6419, 0.9486], ["N", 0.6343, 0.0123, 0.9082], ["O", 0.6609, 0.851, 0.7153], ["N", 0.8308, 0.1325, 0.9593], ["Ga", 0.3077, 0.9377, 0.8352], ["O", 0.0116, 0.7581, 0.877], ["Pr", 0.5927, 0.1967, 0.6573], ["O", 0.5016, 0.0111, 0.9642], ["N", 0.2089, 0.1417, 0.9063], ["N", 0.3001, 0.0905, 0.852], ["Ga", 0.82, 0.0658, 0.8983], ["Ga", 0.3036, 0.5239, 0.6349], ["O", 0.8844, 0.9455, 0.912], ["Ga", 0.3203, 0.3417, 0.7932], ["Pr", 0.6178, 0.5645, 0.6577], ["Ga", 0.9093, 0.234, 0.7049], ["Pr", 0.5615, 0.02, 0.7273], ["O", 0.373, 0.5726, 0.8487], ["Ga", 0.6656, 0.5083, 0.9485], ["N", 0.1606, 0.3117, 0.957], ["Ga", 0.9946, 0.3034, 0.9462], ["O", 0.7385, 0.2522, 0.8086], ["N", 0.0039, 0.0021, 0.6255], ["Ga", 0.6384, 0.9927, 0.9471], ["Pr", 0.056, 0.0307, 0.8676], ["O", 0.2217, 0.1182, 0.7061], ["Ga", 0.8182, 0.9131, 0.6953], ["Pr", 0.4292, 0.3276, 0.7231], ["Pr", 0.8565, 0.4601, 0.7098], ["Pr", 0.7369, 0.2968, 0.9171], ["Ga", 0.1974, 0.5095, 0.697], ["N", 0.5032, 0.5055, 0.9583], ["O", 0.432, 0.6437, 0.9086], ["O", 0.5625, 0.9048, 0.8254], ["Pr", 0.7727, 0.738, 0.7455], ["O", 0.0295, 0.7508, 0.6589], ["O", 0.4649, 0.5013, 0.6228], ["N", 0.8077, 0.6506, 0.6228], ["N", 0.9658, 0.4704, 0.6221], ["Pr", 0.2429, 0.4132, 0.8907], ["O", 0.3189, 0.8162, 0.8605], ["Ga", 0.9913, 0.3372, 0.6415], ["O", 0.3421, 0.6756, 0.9622], ["O", 0.1571, 0.5915, 0.7717], ["Pr", 0.4899, 0.8355, 0.6509], ["O", 0.169, 0.79, 0.8141], ["O", 0.5036, 0.1892, 0.9055], ["O", 0.1178, 0.2594, 0.8568], ["O", 0.1261, 0.6379, 0.7136], ["O", 0.9373, 0.129, 0.8039], ["O", 0.9517, 0.8607, 0.7082], ["O", 0.7813, 0.8385, 0.6611], ["O", 0.7664, 0.5439, 0.9146], ["Pr", 0.914, 0.2781, 0.845], ["Pr", 0.5327, 0.813, 0.8754], ["Ga", 0.3777, 0.2089, 0.8847], ["O", 0.2146, 0.4169, 0.7901], ["Ga", 0.9318, 0.8231, 0.6401], ["N", 0.952, 0.0154, 0.7561], ["O", 0.099, 0.5309, 0.8587], ["O", 0.1844, 0.7265, 0.9139], ["O", 0.679, 0.0224, 0.7717], ["N", 0.6559, 0.8356, 0.9593], ["Ga", 0.492, 0.6581, 0.9451], ["Ga", 0.8752, 0.1373, 0.7673], ["Ga", 0.3949, 0.193, 0.8208], ["O", 0.4528, 0.3965, 0.8753], ["O", 0.4969, 0.1944, 0.7488], ["O", 0.9676, 0.6953, 0.7641], ["O", 0.7852, 0.3563, 0.8707], ["N", 0.8283, 0.1658, 0.6288], ["N", 0.2504, 0.1528, 0.7857], ["Ga", 0.0532, 0.0578, 0.79], ["O", 0.4684, 0.3316, 0.6774], ["N", 0.3286, 0.6899, 0.6215], ["Pr", 0.7073, 0.431, 0.7865], ["O", 0.6966, 0.6717, 0.7874], ["Ga", 0.6059, 0.0643, 0.804], ["Pr", 0.247, 0.6245, 0.8185], ["Pr", 0.9726, 0.7675, 0.9298], ["O", 0.3124, 0.1296, 0.9626], ["O", 0.1601, 0.8028, 0.9622], ["O", 0.5099, 0.0173, 0.6237], ["O", 0.6581, 0.6802, 0.8508]]}, "structure_after_r2scan": {"lattice_angstrom": [[9.567, 5.524, 0.0], [-9.567, 5.524, 0.0], [0.0, 0.0, 48.058]], "sites_fractional": [["Ga", 0.9971, 0.4989, 0.5848], ["Ga", 0.1662, 0.8341, 0.577], ["Ga", 0.0056, 0.0064, 0.5857], ["Ga", 0.1651, 0.3374, 0.5862], ["Ga", 0.3322, 0.6753, 0.5838], ["Ga", 0.3365, 0.1696, 0.5864], ["Ga", 0.495, 0.5059, 0.5842], ["Ga", 0.664, 0.8376, 0.5821], ["Ga", 0.5022, 0.0046, 0.5861], ["Ga", 0.6703, 0.3392, 0.5769], ["Ga", 0.8265, 0.6666, 0.5844], ["Ga", 0.8349, 0.1739, 0.5883], ["N", 0.1613, 0.6659, 0.5694], ["N", 0.3348, 0.0033, 0.5711], ["N", 0.1715, 0.172, 0.5719], ["N", 0.3295, 0.5036, 0.5704], ["N", 0.4994, 0.841, 0.5696], ["N", 0.5004, 0.3384, 0.5714], ["N", 0.6627, 0.6688, 0.5702], ["N", 0.8373, 0.0066, 0.5715], ["N", 0.6688, 0.1701, 0.5712], ["N", 0.8346, 0.5066, 0.5692], ["N", 0.9982, 0.8359, 0.571], ["N", 0.9987, 0.3331, 0.571], ["Ga", 0.166, 0.6646, 0.529], ["Ga", 0.3358, 0.0023, 0.5297], ["Ga", 0.1671, 0.168, 0.531], ["Ga", 0.3319, 0.4998, 0.5303], ["Ga", 0.4997, 0.8341, 0.5297], ["Ga", 0.4983, 0.3342, 0.5297], ["Ga", 0.6657, 0.6667, 0.5298], ["Ga", 0.8346, 0.002, 0.5308], ["Ga", 0.6679, 0.165, 0.5299], ["Ga", 0.8356, 0.5025, 0.5289], ["Ga", 0.998, 0.8341, 0.5296], ["Ga", 0.9998, 0.3322, 0.5307], ["N", 0.0, 0.5, 0.5165], ["N", 0.1667, 0.8333, 0.5165], ["N", 0.0, 0.0, 0.5165], ["N", 0.1667, 0.3333, 0.5165], ["N", 0.3333, 0.6667, 0.5165], ["N", 0.3333, 0.1667, 0.5165], ["N", 0.5, 0.5, 0.5165], ["N", 0.6667, 0.8333, 0.5165], ["N", 0.5, 0.0, 0.5165], ["N", 0.6667, 0.3333, 0.5165], ["N", 0.8333, 0.6667, 0.5165], ["N", 0.8333, 0.1667, 0.5165], ["Ga", 0.0, 0.5, 0.4757], ["Ga", 0.1667, 0.8333, 0.4757], ["Ga", 0.0, 0.0, 0.4757], ["Ga", 0.1667, 0.3333, 0.4757], ["Ga", 0.3333, 0.6667, 0.4757], ["Ga", 0.3333, 0.1667, 0.4757], ["Ga", 0.5, 0.5, 0.4757], ["Ga", 0.6667, 0.8333, 0.4757], ["Ga", 0.5, 0.0, 0.4757], ["Ga", 0.6667, 0.3333, 0.4757], ["Ga", 0.8333, 0.6667, 0.4757], ["Ga", 0.8333, 0.1667, 0.4757], ["N", 0.1667, 0.6667, 0.4624], ["N", 0.3333, 1.0, 0.4624], ["N", 0.1667, 0.1667, 0.4624], ["N", 0.3333, 0.5, 0.4624], ["N", 0.5, 0.8333, 0.4624], ["N", 0.5, 0.3333, 0.4624], ["N", 0.6667, 0.6667, 0.4624], ["N", 0.8333, 1.0, 0.4624], ["N", 0.6667, 0.1667, 0.4624], ["N", 0.8333, 0.5, 0.4624], ["N", 0.0, 0.8333, 0.4624], ["N", 1.0, 0.3333, 0.4624], ["Ga", 0.1667, 0.6667, 0.4217], ["Ga", 0.3333, 1.0, 0.4217], ["Ga", 0.1667, 0.1667, 0.4217], ["Ga", 0.3333, 0.5, 0.4217], ["Ga", 0.5, 0.8333, 0.4217], ["Ga", 0.5, 0.3333, 0.4217], ["Ga", 0.6667, 0.6667, 0.4217], ["Ga", 0.8333, 1.0, 0.4217], ["Ga", 0.6667, 0.1667, 0.4217], ["Ga", 0.8333, 0.5, 0.4217], ["Ga", 0.0, 0.8333, 0.4217], ["Ga", 1.0, 0.3333, 0.4217], ["N", 0.0, 0.5, 0.4084], ["N", 0.1667, 0.8333, 0.4084], ["N", 0.0, 0.0, 0.4084], ["N", 0.1667, 0.3333, 0.4084], ["N", 0.3333, 0.6667, 0.4084], ["N", 0.3333, 0.1667, 0.4084], ["N", 0.5, 0.5, 0.4084], ["N", 0.6667, 0.8333, 0.4084], ["N", 0.5, 0.0, 0.4084], ["N", 0.6667, 0.3333, 0.4084], ["N", 0.8333, 0.6667, 0.4084], ["N", 0.8333, 0.1667, 0.4084], ["Ga", 0.0, 0.5, 0.3677], ["Ga", 0.1667, 0.8333, 0.3677], ["Ga", 0.0, 0.0, 0.3677], ["Ga", 0.1667, 0.3333, 0.3677], ["Ga", 0.3333, 0.6667, 0.3677], ["Ga", 0.3333, 0.1667, 0.3677], ["Ga", 0.5, 0.5, 0.3677], ["Ga", 0.6667, 0.8333, 0.3677], ["Ga", 0.5, 0.0, 0.3677], ["Ga", 0.6667, 0.3333, 0.3677], ["Ga", 0.8333, 0.6667, 0.3677], ["Ga", 0.8333, 0.1667, 0.3677], ["N", 0.1667, 0.6667, 0.3543], ["N", 0.3333, 1.0, 0.3543], ["N", 0.1667, 0.1667, 0.3543], ["N", 0.3333, 0.5, 0.3543], ["N", 0.5, 0.8333, 0.3543], ["N", 0.5, 0.3333, 0.3543], ["N", 0.6667, 0.6667, 0.3543], ["N", 0.8333, 1.0, 0.3543], ["N", 0.6667, 0.1667, 0.3543], ["N", 0.8333, 0.5, 0.3543], ["N", 0.0, 0.8333, 0.3543], ["N", 1.0, 0.3333, 0.3543], ["H", 0.3333, 1.0, 0.3331], ["H", 0.1667, 0.1667, 0.3331], ["H", 0.3333, 0.5, 0.3331], ["H", 0.5, 0.8333, 0.3331], ["H", 0.6667, 0.6667, 0.3331], ["H", 0.6667, 0.1667, 0.3331], ["H", 0.8333, 0.5, 0.3331], ["H", 0.0, 0.8333, 0.3331], ["H", 1.0, 0.3333, 0.3331], ["Ga", 0.9963, 0.492, 0.9968], ["Ga", 0.1661, 0.8291, 0.0008], ["Ga", 0.0066, 0.9976, 0.0021], ["Ga", 0.1693, 0.331, 0.9966], ["Ga", 0.3341, 0.6648, 0.0013], ["Ga", 0.3351, 0.1634, 0.0007], ["Ga", 0.4983, 0.4974, 0.9973], ["Ga", 0.6638, 0.8274, 0.9997], ["Ga", 0.4994, 0.9991, 0.0027], ["Ga", 0.6674, 0.333, 0.9986], ["Ga", 0.8332, 0.6659, 0.0022], ["Ga", 0.8338, 0.1604, 0.9993], ["N", 0.1638, 0.6602, 0.0128], ["N", 0.3314, 0.9956, 0.0143], ["N", 0.1696, 0.1672, 0.0134], ["N", 0.3325, 0.4964, 0.0125], ["N", 0.5004, 0.8318, 0.0141], ["N", 0.5007, 0.3321, 0.0126], ["N", 0.6641, 0.6635, 0.0139], ["N", 0.8347, 0.9941, 0.0131], ["N", 0.6699, 0.1675, 0.013], ["N", 0.8354, 0.4977, 0.0129], ["N", 0.0024, 0.8308, 0.0144], ["N", 0.0007, 0.3289, 0.0121], ["Ga", 0.1655, 0.6649, 0.0536], ["Ga", 0.3327, 0.9996, 0.0545], ["Ga", 0.1674, 0.1681, 0.0539], ["Ga", 0.3332, 0.4985, 0.0532], ["Ga", 0.5002, 0.8328, 0.0544], ["Ga", 0.5007, 0.3342, 0.0533], ["Ga", 0.6655, 0.666, 0.0539], ["Ga", 0.8331, 0.9992, 0.0538], ["Ga", 0.6681, 0.1681, 0.0538], ["Ga", 0.8342, 0.4991, 0.0535], ["Ga", 0.0003, 0.8329, 0.0547], ["Ga", 0.0008, 0.3333, 0.0529], ["N", 0.0, 0.5, 0.0674], ["N", 0.1667, 0.8333, 0.0674], ["N", 0.0, 0.0, 0.0674], ["N", 0.1667, 0.3333, 0.0674], ["N", 0.3333, 0.6667, 0.0674], ["N", 0.3333, 0.1667, 0.0674], ["N", 0.5, 0.5, 0.0674], ["N", 0.6667, 0.8333, 0.0674], ["N", 0.5, 0.0, 0.0674], ["N", 0.6667, 0.3333, 0.0674], ["N", 0.8333, 0.6667, 0.0674], ["N", 0.8333, 0.1667, 0.0674], ["Ga", 0.0, 0.5, 0.1081], ["Ga", 0.1667, 0.8333, 0.1081], ["Ga", 0.0, 0.0, 0.1081], ["Ga", 0.1667, 0.3333, 0.1081], ["Ga", 0.3333, 0.6667, 0.1081], ["Ga", 0.3333, 0.1667, 0.1081], ["Ga", 0.5, 0.5, 0.1081], ["Ga", 0.6667, 0.8333, 0.1081], ["Ga", 0.5, 0.0, 0.1081], ["Ga", 0.6667, 0.3333, 0.1081], ["Ga", 0.8333, 0.6667, 0.1081], ["Ga", 0.8333, 0.1667, 0.1081], ["N", 0.1667, 0.6667, 0.1214], ["N", 0.3333, 1.0, 0.1214], ["N", 0.1667, 0.1667, 0.1214], ["N", 0.3333, 0.5, 0.1214], ["N", 0.5, 0.8333, 0.1214], ["N", 0.5, 0.3333, 0.1214], ["N", 0.6667, 0.6667, 0.1214], ["N", 0.8333, 1.0, 0.1214], ["N", 0.6667, 0.1667, 0.1214], ["N", 0.8333, 0.5, 0.1214], ["N", 0.0, 0.8333, 0.1214], ["N", 1.0, 0.3333, 0.1214], ["Ga", 0.1667, 0.6667, 0.1621], ["Ga", 0.3333, 1.0, 0.1621], ["Ga", 0.1667, 0.1667, 0.1621], ["Ga", 0.3333, 0.5, 0.1621], ["Ga", 0.5, 0.8333, 0.1621], ["Ga", 0.5, 0.3333, 0.1621], ["Ga", 0.6667, 0.6667, 0.1621], ["Ga", 0.8333, 1.0, 0.1621], ["Ga", 0.6667, 0.1667, 0.1621], ["Ga", 0.8333, 0.5, 0.1621], ["Ga", 0.0, 0.8333, 0.1621], ["Ga", 1.0, 0.3333, 0.1621], ["N", 0.0, 0.5, 0.1754], ["N", 0.1667, 0.8333, 0.1754], ["N", 0.0, 0.0, 0.1754], ["N", 0.1667, 0.3333, 0.1754], ["N", 0.3333, 0.6667, 0.1754], ["N", 0.3333, 0.1667, 0.1754], ["N", 0.5, 0.5, 0.1754], ["N", 0.6667, 0.8333, 0.1754], ["N", 0.5, 0.0, 0.1754], ["N", 0.6667, 0.3333, 0.1754], ["N", 0.8333, 0.6667, 0.1754], ["N", 0.8333, 0.1667, 0.1754], ["Ga", 0.0, 0.5, 0.2162], ["Ga", 0.1667, 0.8333, 0.2162], ["Ga", 0.0, 0.0, 0.2162], ["Ga", 0.1667, 0.3333, 0.2162], ["Ga", 0.3333, 0.6667, 0.2162], ["Ga", 0.3333, 0.1667, 0.2162], ["Ga", 0.5, 0.5, 0.2162], ["Ga", 0.6667, 0.8333, 0.2162], ["Ga", 0.5, 0.0, 0.2162], ["Ga", 0.6667, 0.3333, 0.2162], ["Ga", 0.8333, 0.6667, 0.2162], ["Ga", 0.8333, 0.1667, 0.2162], ["N", 0.1667, 0.6667, 0.2295], ["N", 0.3333, 1.0, 0.2295], ["N", 0.1667, 0.1667, 0.2295], ["N", 0.3333, 0.5, 0.2295], ["N", 0.5, 0.8333, 0.2295], ["N", 0.5, 0.3333, 0.2295], ["N", 0.6667, 0.6667, 0.2295], ["N", 0.8333, 1.0, 0.2295], ["N", 0.6667, 0.1667, 0.2295], ["N", 0.8333, 0.5, 0.2295], ["N", 0.0, 0.8333, 0.2295], ["N", 1.0, 0.3333, 0.2295], ["H", 0.3333, 1.0, 0.2507], ["H", 0.1667, 0.1667, 0.2507], ["H", 0.3333, 0.5, 0.2507], ["H", 0.5, 0.8333, 0.2507], ["H", 0.6667, 0.6667, 0.2507], ["H", 0.6667, 0.1667, 0.2507], ["H", 0.8333, 0.5, 0.2507], ["H", 0.0, 0.8333, 0.2507], ["H", 1.0, 0.3333, 0.2507], ["N", 0.1645, 0.3478, 0.6266], ["O", 0.6855, 0.5057, 0.7348], ["Pr", 0.7964, 0.5724, 0.8661], ["N", 0.2848, 0.9162, 0.7436], ["O", 0.6731, 0.3564, 0.9604], ["O", 0.3642, 0.582, 0.6737], ["Ga", 0.9116, 0.5744, 0.6419], ["O", 0.8224, 0.033, 0.8603], ["O", 0.8697, 0.5838, 0.8186], ["O", 0.0154, 0.9854, 0.9622], ["Ga", 0.1382, 0.4378, 0.7565], ["N", 0.0074, 0.4818, 0.9561], ["Ga", 0.1457, 0.7056, 0.8765], ["O", 0.828, 0.6742, 0.9641], ["O", 0.9897, 0.9129, 0.8153], ["Ga", 0.3472, 0.0639, 0.7692], ["Ga", 0.8337, 0.0013, 0.6334], ["O", 0.6641, 0.8543, 0.62], ["Ga", 0.1876, 0.1675, 0.9443], ["Ga", 0.1493, 0.7327, 0.7517], ["Ga", 0.4986, 0.5173, 0.8457], ["Pr", 0.2255, 0.2054, 0.6535], ["O", 0.4351, 0.985, 0.6829], ["O", 0.9623, 0.1074, 0.6954], ["Pr", 0.7466, 0.8692, 0.8166], ["N", 0.0306, 0.3955, 0.6811], ["O", 0.2652, 0.4541, 0.7284], ["N", 0.9531, 0.3105, 0.7445], ["Pr", 0.1983, 0.8859, 0.6961], ["Ga", 0.0595, 0.0592, 0.724], ["O", 0.9518, 0.2642, 0.9055], ["Pr", 0.3545, 0.0025, 0.9303], ["N", 0.7293, 0.2145, 0.7002], ["N", 0.4886, 0.4011, 0.8143], ["O", 0.766, 0.4723, 0.6683], ["N", 0.4325, 0.0639, 0.8046], ["Ga", 0.8507, 0.9699, 0.9498], ["O", 0.3577, 0.1731, 0.6241], ["Ga", 0.9946, 0.7525, 0.8034], ["Ga", 0.1715, 0.6497, 0.9484], ["N", 0.6359, 0.0191, 0.9081], ["O", 0.671, 0.8627, 0.7169], ["N", 0.8315, 0.1365, 0.9589], ["Ga", 0.3104, 0.9475, 0.8352], ["O", 0.0139, 0.7649, 0.8764], ["Pr", 0.5942, 0.2053, 0.659], ["O", 0.4994, 0.011, 0.9643], ["N", 0.2048, 0.1144, 0.9078], ["N", 0.299, 0.098, 0.852], ["Ga", 0.8208, 0.0711, 0.8981], ["Ga", 0.3093, 0.5288, 0.6355], ["O", 0.8865, 0.9512, 0.9117], ["Ga", 0.3207, 0.3531, 0.7952], ["Pr", 0.6224, 0.5731, 0.6577], ["Ga", 0.9156, 0.2433, 0.7053], ["Pr", 0.5636, 0.0269, 0.7275], ["O", 0.3785, 0.5844, 0.8487], ["Ga", 0.6711, 0.5166, 0.9481], ["N", 0.1607, 0.3105, 0.9565], ["Ga", 0.9973, 0.308, 0.9459], ["O", 0.7416, 0.2617, 0.8084], ["N", 0.0075, 0.0048, 0.6262], ["Ga", 0.6378, 0.9968, 0.9469], ["Pr", 0.0561, 0.0366, 0.8677], ["O", 0.2259, 0.1267, 0.7054], ["Ga", 0.8248, 0.9211, 0.6958], ["Pr", 0.431, 0.3386, 0.7229], ["Pr", 0.8617, 0.4683, 0.7109], ["Pr", 0.7375, 0.3013, 0.9163], ["Ga", 0.2046, 0.5177, 0.6974], ["N", 0.507, 0.5121, 0.9579], ["O", 0.4338, 0.6555, 0.9081], ["O", 0.5621, 0.909, 0.8241], ["Pr", 0.7821, 0.7494, 0.7458], ["O", 0.0336, 0.7529, 0.6599], ["O", 0.4692, 0.507, 0.6227], ["N", 0.813, 0.6544, 0.6232], ["N", 0.9595, 0.4668, 0.6222], ["Pr", 0.2406, 0.4332, 0.8886], ["O", 0.3232, 0.8248, 0.8604], ["Ga", 0.9951, 0.3409, 0.642], ["O", 0.3417, 0.678, 0.962], ["O", 0.1681, 0.6054, 0.7717], ["Pr", 0.4891, 0.844, 0.6503], ["O", 0.1716, 0.7987, 0.8145], ["O", 0.5061, 0.1968, 0.9046], ["O", 0.1176, 0.2636, 0.8562], ["O", 0.1277, 0.6463, 0.7142], ["O", 0.9335, 0.1336, 0.8042], ["O", 0.9608, 0.8714, 0.7088], ["O", 0.7851, 0.8377, 0.6623], ["O", 0.7733, 0.5523, 0.9144], ["Pr", 0.915, 0.2833, 0.8448], ["Pr", 0.5364, 0.8248, 0.8746], ["Ga", 0.3728, 0.2113, 0.8853], ["O", 0.2139, 0.4274, 0.7918], ["Ga", 0.9366, 0.8258, 0.6411], ["N", 0.9566, 0.0248, 0.7564], ["O", 0.1083, 0.5386, 0.8594], ["O", 0.1863, 0.7389, 0.9138], ["O", 0.6809, 0.0349, 0.7706], ["N", 0.6568, 0.8402, 0.9591], ["Ga", 0.493, 0.6632, 0.9446], ["Ga", 0.8775, 0.1461, 0.7672], ["Ga", 0.3953, 0.2015, 0.821], ["O", 0.4366, 0.3988, 0.8765], ["O", 0.499, 0.2065, 0.749], ["O", 0.9729, 0.7087, 0.7646], ["O", 0.7908, 0.3658, 0.8702], ["N", 0.8333, 0.1679, 0.6293], ["N", 0.2539, 0.1656, 0.7864], ["Ga", 0.0558, 0.0681, 0.7906], ["O", 0.4726, 0.3377, 0.6769], ["N", 0.324, 0.6909, 0.6219], ["Pr", 0.7045, 0.4434, 0.7874], ["O", 0.7046, 0.6847, 0.7882], ["Ga", 0.6085, 0.0739, 0.8035], ["Pr", 0.2537, 0.6386, 0.8186], ["Pr", 0.9796, 0.7816, 0.9293], ["O", 0.3143, 0.1336, 0.9629], ["O", 0.1595, 0.8086, 0.962], ["O", 0.5166, 0.0274, 0.6237], ["O", 0.6628, 0.689, 0.8521]]}, "definitions": "The barrier for holes is the channel's valence edge less the insulator's, and that for electrons is the insulator's conduction edge less the channel's. By our own rule, the glass's valence edge passes over one filled level for every 20 anions, which in oxides usually puts it 0.2 to 0.7 eV under the highest, and with nitrogen can put it further. Its conduction edge passes over up to as many empty levels that are spread over fewer than ten atoms.", "run_times": ["r²SCAN and HSE06 on the channel's crystal in our DFT code (4 atoms): 11 s on 16 vCPUs (Intel Xeon).", "melt, quench and vibrations of the glass with PET-MAD, 6 runs (115 atoms): 2,279 to 2,431 s each on 4 vCPUs (AMD EPYC).", "r²SCAN relaxation of the glass in our DFT code, 6 runs (115 atoms): 299 to 989 s each on 16 vCPUs (AMD EPYC, Intel Xeon).", "levels of the glass in our DFT code, once with HSE06 and twice with dielectric-dependent PBE0, 6 runs (115 atoms): 320 to 1,504 s each on 16 vCPUs (AMD EPYC, Intel Xeon).", "melt and quench of the insulator on the channel with PET-MAD, 10 runs (291 atoms): 969 to 2,216 s each on 16 vCPUs (AMD EPYC).", "r²SCAN relaxation of the stack in our DFT code, 10 runs (381 atoms): 494 to 2,334 s each on 16 vCPUs (AMD EPYC, Intel Xeon)."]}